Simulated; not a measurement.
{"formula": "La2MgZnS5", "space_group": "Cmc2_1", "property": "electric field gradients and quadrupole couplings", "method": {"name": "r²SCAN", "program": "dft", "known_error": "In our tests on 74 crystals, 83 quadrupole couplings of various elements lay typically 10% from the measured ones, and within 25% four times in five, though small ones can be far off."}, "notes": ["The gradients are for atoms at rest. Vzz is the tensor's principal value of largest size. A coupling is the size of eQVzz/h, for the isotope's tabulated quadrupole moment Q (Stone, IAEA, INDC(NDS)-0833, 2021). A site's number counts its element's sites in the structure's order.", "The remaining notes are on the crystal's structure and ground state.", "The gap in r²SCAN is typically 20 to 30% too narrow, by our tests."], "caution": "Some of these results are doubtful; see the notes after them.", "structure": {"cell": {"a": 3.962, "b": 16.786, "c": 11.634}, "sites": [["La", "4a", 0, 0.1153, 0], ["La", "4a", 0, 0.1325, 0.3841], ["Mg", "4a", 0, 0.2045, 0.6759], ["Zn", "4a", 0, 0.4448, 0.2333], ["S", "4a", 0, 0.0493, 0.6332], ["S", "4a", 0, 0.2888, 0.0263], ["S", "4a", 0, 0.3123, 0.3279], ["S", "4a", 0, 0.3547, 0.687], ["S", "4a", 0, 0.4968, 0.9119]], "relaxed_in": "r²SCAN", "starting_structure": "a calculated one from the Alexandria database"}, "values": {"sites": {"La1": {"Vzz_1e21_V_per_m2": -6.02, "asymmetry": 0.87, "Vzz_axis": "towards a neighbouring S", "isotope": "139La", "quadrupole_coupling_size_MHz": 30.0, "highest_NQR_line_MHz": 5.9}, "La2": {"Vzz_1e21_V_per_m2": -5.6, "asymmetry": 0.32, "Vzz_axis": "along a", "isotope": "139La", "quadrupole_coupling_size_MHz": 27.9, "highest_NQR_line_MHz": 5.92}, "Mg": {"Vzz_1e21_V_per_m2": -0.62, "asymmetry": 0.67, "isotope": "25Mg", "quadrupole_coupling_size_MHz": 2.99, "highest_NQR_line_MHz": 0.835}, "Zn": {"Vzz_1e21_V_per_m2": 6.0, "asymmetry": 0.18, "isotope": "67Zn", "quadrupole_coupling_size_MHz": 17.7, "highest_NQR_line_MHz": 5.28}, "S1": {"Vzz_1e21_V_per_m2": 4.53, "asymmetry": 0.51, "isotope": "33S", "quadrupole_coupling_size_MHz": 7.6, "highest_NQR_line_MHz": 3.96}, "S2": {"Vzz_1e21_V_per_m2": -2.81, "asymmetry": 0.7, "isotope": "33S", "quadrupole_coupling_size_MHz": 4.72, "highest_NQR_line_MHz": 2.54}, "S3": {"Vzz_1e21_V_per_m2": -1.49, "asymmetry": 0.72, "isotope": "33S", "quadrupole_coupling_size_MHz": 2.5, "highest_NQR_line_MHz": 1.35}, "S4": {"Vzz_1e21_V_per_m2": -1.98, "asymmetry": 0.87, "isotope": "33S", "quadrupole_coupling_size_MHz": 3.32, "highest_NQR_line_MHz": 1.86}, "S5": {"Vzz_1e21_V_per_m2": 1.99, "asymmetry": 0.34, "isotope": "33S", "quadrupole_coupling_size_MHz": 3.33, "highest_NQR_line_MHz": 1.7}}}, "ground_state": {"method": "r²SCAN", "program": "dft", "energy_above_hull_meV_per_atom": 15, "magnetic_order": "none"}, "notes_on_the_results": {"notes": ["Where the asymmetry is near 1, Vzz's sign and axis say little."]}, "run_times": {"this_property": ["r²SCAN single point with electric field gradients (18 atoms, 120 k-points): 44 s on 4 vCPUs (AMD EPYC)."]}}